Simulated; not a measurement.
{"formula": "Cd3SnBr8", "space_group": "R-3m", "property": "spin–orbit splittings at the band edges", "method": {"name": "r²SCAN with spin–orbit coupling", "program": "dft", "known_error": "In our tests on 11 semiconductors with no atom heavier than tellurium, r²SCAN's split-off energies were typically 5% under the measured ones (in Carrier and Wei, arXiv:cond-mat/0403409), while its gaps are usually too narrow, and its spin splittings have had only one test against measurement (Sakano et al., arXiv:1205.3005)."}, "notes": ["The bands, and so the gap, were made self-consistent with spin–orbit coupling, with no atom moved.", "The crystal has an inversion, which with time reversal keeps every level twofold, so no band's spins are split.", "Coordinates of k are in the reciprocal axes of the conventional cell.", "The remaining notes are on the crystal's structure and ground state.", "The gap of a halide in r²SCAN+rVV10 is typically 25 to 35% too narrow, by our tests."], "values": {"r²SCAN_gap_without_the_coupling_eV": 2.18, "r²SCAN_gap_with_the_coupling_eV": 2.16, "valence_top_at": "near k = (0.27, 0.46, 0.5)", "conduction_bottom_at": "Γ", "valence_spin_splitting_meV": 0, "valence_spin_splitting_coefficient_α_eV_Å": 0, "conduction_spin_splitting_meV": 0, "conduction_spin_splitting_coefficient_α_eV_Å": 0}, "structure": {"cell": {"a": 8.138, "c": 18.921}, "sites": [["Cd", "9d", 0.5, 0, 0.5], ["Sn", "3b", 0, 0, 0.5], ["Br", "6c", 0, 0, 0.2486], ["Br", "18h", 0.1572, 0.8428, 0.0822]], "relaxed_in": "r²SCAN+rVV10", "starting_structure": "a calculated one from the Alexandria database"}, "ground_state": {"method": "r²SCAN+rVV10", "program": "dft", "energy_above_hull_meV_per_atom": 26, "magnetic_order": "none"}, "notes_on_the_results": {"notes": ["Without the coupling, neither edge is a threefold level that lies clear of the other bands, so no split-off energy is given.", "The remaining notes are on the crystal's structure and ground state.", "The crystal's relaxation began in space group C2/m with 12 atoms in the primitive cell, and ended within 0.03 Å of the higher symmetry of space group R-3m."]}, "run_times": {"this_property": ["r²SCAN single point, 2 runs (12 atoms): 4 s (3×3×3 k-mesh) and 7 s (5×5×5 k-mesh) on 4 vCPUs (AMD EPYC).", "r²SCAN single point with band energies, 2 runs (12 atoms, 3×3×3 k-mesh): 8 s (bands at 42 k-points) and 8 s (bands at 28 k-points) on 4 vCPUs (AMD EPYC).", "r²SCAN+SOC single point with band energies (12 atoms, 3×3×3 k-mesh, with a search for the band edges over many further k-points): 12 s on 16 vCPUs (Intel Xeon).", "Together these used 5.0 vCPU-minutes."]}}